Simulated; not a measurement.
{"formula": "CaYAgSe3", "space_group": "C2/m", "property": "refractive index and optical absorption", "method": {"name": "r²SCAN by independent particles, moved to HSE06's gap, without excitons, local fields, phonons or spin–orbit coupling", "program": "dft", "known_error": "In our tests on 54 crystals with direct gaps over 1.2 eV, it missed the refractive index measured below the gap by 3% on average, while Abbe numbers were about a quarter too high, and absorption near the edge was often only half the measured."}, "notes": ["The onsets share the error of HSE06's gap. In our tests on 80 compounds of Cu or Ag, HSE06 missed the measured gap by 0.35 eV on average, and was usually too narrow.", "Coordinates of k are in the reciprocal axes of the conventional cell.", "The remaining notes are on the crystal's structure and ground state.", "r²SCAN puts Cu's and Ag's filled d levels too high, so such a compound's gap is typically 0.6 to 1.1 eV too narrow, and can close."], "caution": "Some of these results are doubtful; see the notes after them.", "values": {"refractive_index_at_long_wavelengths": 2.62, "electronic_permittivity": 6.84, "refractive_index_at_589_nm": 2.9, "refractive_index_at_589_nm_by_polarisation": {"at 15° from a": 2.85, "along b": 2.92, "at 28° from c": 2.93}, "birefringence_at_long_wavelengths": 0.06, "birefringence_at_589_nm": 0.081, "abbe_number": null, "onset_of_direct_absorption_at_1_per_μm_eV": 2.14, "onset_above_band_gap_eV": 0.74, "onset_of_direct_absorption_at_10_per_μm_eV": 3.1, "direct_absorption_at_589_nm_per_μm": 0.77, "efficiency_of_an_ideal_solar_cell_0.5_μm_thick_by_direct_absorption_percent": 14.1}, "structure": {"cell": {"a": 18.019, "b": 4.034, "c": 8.464, "beta": 103.4}, "sites": [["Ag", "4i", 0.0316, 0, 0.7147], ["Ca", "4i", 0.3712, 0, 0.9288], ["Y", "4i", 0.3349, 0, 0.4094], ["Se", "2a", 0, 0, 0], ["Se", "2d", 0, 0.5, 0.5], ["Se", "4i", 0.1712, 0, 0.3519], ["Se", "4i", 0.1839, 0, 0.8377]], "relaxed_in": "r²SCAN", "starting_structure": "a calculated one from the Open Quantum Materials Database"}, "ground_state": {"method": "r²SCAN", "program": "dft", "energy_above_hull_meV_per_atom": 46, "magnetic_order": "none"}, "notes_on_the_results": {"notes": ["Every transition is moved up by 0.48 eV, which makes the least direct gap 1.46 eV, as in HSE06. The band gap in HSE06 is 1.40 eV, and without phonons nothing is absorbed between the two.", "The transition across r²SCAN's least direct gap, at the zone-boundary point k = (1, 0, 0), is weak: its Kane energy 2|p|²/m is 0.01 eV, as a mean over polarisations. The first transition at that point whose mean Kane energy is 1 eV or more lies 1.20 eV higher.", "Direct absorption that is under 1 per μm, but can still matter in a thick piece, begins at the least direct gap of 1.46 eV.", "Some polarisation reaches 1 per μm at 1.89 eV, and at 2.63 eV all of them do, a spread of 0.74 eV. The first polarisation lies along b and the last at 45° from a, 90° apart.", "Up to 8 eV, the mean ε₂, smoothed by 0.1 eV, has peaks of 8.6 at 3.8 eV and 8.7 at 6.4 eV.", "Light of 589 nm lies above the direct gap, so the index there is the real part of a complex one, which we haven't tested and which can change fast with the wavelength. The mean index rises by 0.2044 from 656 to 486 nm, for an Abbe number of 9.3, which doesn't count, since the crystal absorbs at or near those wavelengths.", "Sunlight (AM1.5G) offers 32.9 mA/cm² above the band gap of 1.40 eV, of which a film 500 nm thick on a mirror, with no reflection at its front, absorbs 14.2 by direct transitions. With only the radiative loss of a perfect absorber with that gap, a film's efficiency would be 14.1%."]}, "run_times": {"this_property": ["HSE06 single point with band energies (12 atoms, 64 k-points, bands at 3 k-points): 31 s on 16 vCPUs (AMD EPYC).", "HSE06 single point (12 atoms, 64 k-points): 29 s on 16 vCPUs (AMD EPYC).", "r²SCAN single point with independent-particle optics (12 atoms, 120 k-points, 60-point k-mesh for the optics, 163 bands, k·p interpolation between the k-points): 2.0 min on 4 vCPUs (Intel Xeon).", "r²SCAN single point with independent-particle optics (12 atoms, 120 k-points, 1 k-point for the optics, 39 empty bands): 47 s on 4 vCPUs (Intel Xeon).", "Together these used 27 vCPU-minutes."]}}